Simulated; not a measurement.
{"formula": "SbAsSe3", "space_group": "Pnma", "property": "point defect", "of": {"defect": "Ge on As's site"}, "method": {"name": "r²SCAN+rVV10 supercell at one k-point, searched from several starting structures in PBEsol, corrected for its size, and set against HSE06's band edges", "program": "VASP 6.6.1, with our DFT code for the band edges and the permittivity, and pydefect 0.10.1 for the correction"}, "notes": ["Charges from +1 to −1 were calculated, in a supercell of 60 atoms whose images lie 9.6 Å apart. There, at one mean-value k-point, away from Γ, VASP relaxed nine defect structures with PBEsol, and then, with r²SCAN+rVV10, the best at each charge that the defect held. A relaxation stops, often at its first step in the second functional, once it is predicted to gain under 4 meV more in the first or 8 meV in the second, and that gain is counted. One that runs out of steps may have up to 50 meV left. The size correction (after Kumagai and Oba) uses a static permittivity of 23 to 132 by axis.", "Only the nearest neighbours are listed, so longer bonds may be left out.", "The remaining notes are on the crystal's structure and ground state.", "Without spin–orbit coupling, a narrow gap in r²SCAN+rVV10 of a compound of Sb, Te, Hg or Tl can be too wide as well as too narrow."], "caution": "Some of these results are doubtful; see the notes after them.", "structure": {"cell": {"a": 9.62, "b": 3.872, "c": 13.866}, "sites": [["Sb", "4c", 0.0293, 0.25, 0.1361], ["As", "4c", 0.1468, 0.25, 0.555], ["Se", "4c", 0.1656, 0.25, 0.9725], ["Se", "4c", 0.2991, 0.25, 0.7099], ["Se", "4c", 0.5023, 0.25, 0.1199]], "relaxed_in": "r²SCAN+rVV10", "starting_structure": "a calculated one from the Alexandria database"}, "values": {"host_band_gap_eV": 0.93, "stable_charges": null, "transition_levels": [{"charges": "0/-1", "above_valence_band_eV": null, "below_conduction_band_eV": null}], "formation_energy_with_fermi_level_at_valence_band_top_eV": {"0": null, "-1": 0.91}, "formation_energy_with_fermi_level_in_mid_gap_eV": 0.45, "growth_for_these_energies": {"favours_the_defect": "most", "chemical_potentials_from_elements_at_0_K_eV": {"Ge": -0.45, "As": 0.0}, "in_equilibrium_with": ["the phases into which the crystal would decompose, in its place", "elemental As", "solid As₂Se₃ from the Materials Project", "solid GeSe₂ from the Materials Project"]}, "unpaired_electrons": {"0": 1, "-1": 0}}, "ground_state": {"method": "r²SCAN+rVV10", "program": "our DFT code", "energy_above_hull_meV_per_atom": 14, "magnetic_order": "none"}, "notes_on_the_results": {"notes": ["Aligned by the mean electrostatic potential, HSE06's valence-band top lies 0.14 eV below r²SCAN+rVV10's, and its conduction-band bottom 0.14 eV above r²SCAN+rVV10's, whose gap is 0.65 eV with the supercell's settings. These values leave out spin–orbit coupling, which narrows the ground state's gap by 0.03 eV. Unless it is said below, a deep level stays put while those edges move, so its depth changes by that edge's shift.", "At a charge of −1, it has 6 Se at 2.64 to 2.92 Å, where As had 6 Se at 2.57 to 2.88 Å. At a charge of +1, it has 6 Se at 2.52 to 2.80 Å, where As had 6 Se at 2.57 to 2.88 Å.", "These energies put the crystal 14 meV per atom above its competing phases of other formulas, which is within the functional's error, so it is taken as level with them, which narrows the chemical potentials' range or fixes them.", "The following capture's numbers are only for information, and aren't settled, since the energy of one of its two charges isn't. At a charge of 0 the defect can capture an electron from the conduction-band bottom, which frees 0.66 eV. The atoms then move, by 2.1 amu^½ Å in mass-weighted distance, and give 0.19 eV to phonons, so the emission peaks at 0.47 eV. Of that relaxation, 0.07 eV is the correction for the cell's size, mostly for the ions' polarisation beyond it. The motion and its forces are only those within the cell. By the forces that set off that motion, the phonons' mean energy is 19 meV, and so the Huang–Rhys factor is 10. That makes the band 0.14 eV wide at half its height in the cold, and 0.24 eV at 300 K. The two states' parabolas cross 0.30 eV up, which is the classical barrier to capture without light. Any error in HSE06's gap passes into these energies. This capture is at the level (0/−1), 0.27 eV above the valence-band top and 0.66 eV below the conduction-band bottom. That isn't among the levels above, since the state at a charge of 0 misses being stable by 0.15 eV where it comes nearest. In that state, with one unpaired electron and 52% of the atoms' spin on one Ge and three Se, it has 6 Se at 2.57 to 2.86 Å, where As had 6 Se at 2.57 to 2.88 Å.", "The charge 0 misses being stable by 0.15 eV. But its hole is taken to move with the valence-band top from r²SCAN to HSE06, which adds 0.14 eV, while those at +1 aren't, in much the same structure. So it may be stable, and its energy and levels aren't settled. Whether a charge more positive than 0 is stable isn't known, since that turns on an energy that this method can't give.", "These numbers aren't settled, and are only for information. The charges that came out stable are +1 and −1. With the Fermi level at the valence-band top, the formation energy came out at 0.07 eV at a charge of +1 and 0.64 eV at 0. Counted from the valence-band top, the runs put the level (+1/−1) at 0.42 eV.", "With the Fermi level less than 0.02 eV below the conduction-band bottom its energy is below zero, so it would form until it had pushed the Fermi level back."], "on_the_method": {"known_error": "Twenty donors' levels were 0.15 eV from measured ones on average, but the seven deeper than 0.1 eV were 0.4 off and the worst 1.4; formation energies were 0.5 eV off for Schottky and Frenkel pairs, nearly all in halides, and a like calculation of neutral oxygen vacancies was 0.8 eV off."}}, "run_times": {"this_property": ["Our DFT code, r²SCAN single point, 2 runs (20 atoms): 14 s (20 k-points) and 42 s (72 k-points) on 4 vCPUs.", "Our DFT code, r²SCAN single point with band energies (20 atoms, 48 k-points, bands at 75 k-points): 3 s on one H100 GPU.", "Our DFT code, r²SCAN single point with band energies, 4 runs (20 atoms, 48 k-points): from 17 s (bands at 17 k-points) to 67 s (bands at 24 k-points) on 4 vCPUs, summing to 2.1 min.", "Our DFT code, HSE06 single point with band energies (20 atoms, 32 k-points, bands at 9 k-points): 10 min on 32 vCPUs (Intel Xeon).", "Our DFT code, r²SCAN single point with band energies (20 atoms, 48 k-points, bands at 4 k-points): 35 s on 4 vCPUs (Intel Xeon 6975P-C).", "Our DFT code, r²SCAN DFPT Γ-point phonons, permittivity and Born charges with their ground state (20 atoms, 72 k-points, further k-points of its own for the field's response): 14 s on one H100 GPU.", "pydefect, finite-size charge corrections, 10 runs: 2 to 4 s each on 4 vCPUs (AMD EPYC), summing to 27 s.", "Its runs, timed or not, include those on the perfect crystal, and any on an element, but not those behind its hull of competing phases."]}}